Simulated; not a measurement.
{"formula": "EuSe", "space_group": "Fm-3m", "property": "a calculation that gave no result", "of": "the electronic and static permittivities, Born charges and optical vibrations at Γ", "method": {"name": "the dielectric response, starting from the crystal as relaxed in B3LYP", "program": "our DFT code", "in_general": "Perturbation theory gives the electronic permittivity and Born charges, without dispersion corrections. Where it can't take the ground state's functional, the crystal is relaxed in another. Harmonic vibrations give the ions' part. Against measurements, r²SCAN's electronic permittivity was typically 5% off (HSE06's 2%), at worst 31% high or 66% low, and the top frequency 3%. Across 120 crystals, r²SCAN's static permittivity was typically 4% off below 20, and 21% above. Our DFT code gives the electrons' response and force constants. A repeat uses VASP. Our own scripts take slopes where VASP gives only forces or Berry phases, impose symmetry and sum rules, find the modes, and apply Gonze and Lee's formulas."}, "notes": ["Its times may leave out other runs that it had begun."], "structure": {"cell": {"a": 6.299}, "sites": [["Eu", "4a", 0, 0, 0], ["Se", "4b", 0.5, 0.5, 0.5]], "relaxed_in": "B3LYP", "starting_structure": "a measured one from the Crystallography Open Database"}, "notes_on_the_results": {"notes": ["The electrons, or their response, did not reach self-consistency."]}, "run_times": {"this_calculation": ["Our DFT code, B3LYP DFPT Γ-point phonons with their ground state (2 atoms, 9×9×9 k-mesh, spin-polarised): 4.6 min on 16 vCPUs (Intel Xeon).", "Our DFT code, B3LYP single point (2 atoms, 5×5×5 k-mesh, spin-polarised): 13 s on 16 vCPUs (Intel Xeon).", "Our DFT code, B3LYP DFPT permittivity and Born charges with their ground state (2 atoms, 5×5×5 k-mesh, spin-polarised): 43 s on 16 vCPUs (Intel Xeon).", "Our DFT code, B3LYP DFPT permittivity and Born charges with their ground state, with its SCF unconverged, 2 runs (2 atoms, 8×8×8 k-mesh, spin-polarised): 12 to 13 s each on 16 vCPUs (Intel Xeon).", "Together these used 95 vCPU-minutes."]}}